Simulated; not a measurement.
{"formula": "TlCeW2O8", "space_group": "C2/c", "property": "relaxed structure and formation energy", "method": {"name": "r²SCAN+U (U = 1 eV on Ce and 3 eV on W)", "program": "dft", "known_error": "On oxides and halides of Ce and uranium in our tests, it missed measured formation enthalpies by 0.04 eV per atom on average."}, "notes": ["A learned potential took the relaxation's first steps, and DFT finished it. No distortion of lower symmetry was looked for, except any that an order of spins or orbitals brings, so the crystal may be unstable against one.", "The values with spin–orbit coupling rest on a further run, with no atom moved and the spins started along c. All the others leave it out.", "The hull is built from a list of measured and predicted phases of these elements, in the same method. Most of those were relaxed by a learned potential and then loosely by DFT, which in a few left the potential's cell as it was.", "The energies of the metals with a U, and of O₂, F₂ and Cl₂, each have a shift that is fitted to measured formation enthalpies.", "A label such as O1 counts that element's sites, in the structure's order.", "The formation energy is relative to hcp Tl, Ce's fitted energy, W's fitted energy and O₂'s fitted energy.", "The electrons with a U may settle in several states, and this is the lowest that a search found in this cell. The moment on Ce is the spin alone, without the orbital moment, which opposes the spin and is usually larger.", "The formation energy isn't corrected for spin–orbit coupling.", "In our tests on UO₂, CeO₂ and CeF₃, the gap in r²SCAN+U was about 1 to 3 eV too narrow (against the measured gaps in Chen and Kaltsoyannis, J. Phys. Chem. C 126, 11426, 2022; Lukens et al., Chemical Science, 2023; and Itoh et al., Journal of Luminescence, 2009).", "With spin–orbit coupling a gap in r²SCAN+U is usually too narrow, so it needn't be nearer the real one than the gap without.", "r²SCAN+U can choose the wrong magnetic order, or give one to a crystal that really has none."], "caution": "Some of these results are doubtful; see the notes after them.", "structure": {"cell": {"a": 10.926, "b": 10.78, "c": 7.622, "beta": 130.55}, "sites": [["Tl", "4e", 0, 0.2087, 0.25], ["Ce", "4e", 0, 0.7751, 0.25], ["W", "8f", 0.1922, 0.4988, 0.7309], ["O", "8f", 0.0242, 0.3952, 0.9759], ["O", "8f", 0.1342, 0.0773, 0.6899], ["O", "8f", 0.1862, 0.4322, 0.4391], ["O", "8f", 0.2324, 0.1548, 0.1382]], "relaxed_in": "r²SCAN+U (U = 1 eV on Ce and 3 eV on W)", "before_relaxation": {"source": "a calculated one from the Materials Project", "space_group": "C2/c", "cell": {"a": 10.982, "b": 10.927, "c": 7.468, "beta": 129.42}, "sites": [["Tl", "4e", 0, 0.2044, 0.25], ["Ce", "4e", 0, 0.7765, 0.25], ["W", "8f", 0.1934, 0.4933, 0.7158], ["O", "8f", 0.0219, 0.393, 0.9712], ["O", "8f", 0.1314, 0.0835, 0.6868], ["O", "8f", 0.1873, 0.4351, 0.4431], ["O", "8f", 0.2249, 0.1568, 0.1308]]}}, "values": {"formation_energy_eV_per_atom": -2.522, "energy_above_hull_meV_per_atom": 0, "band_gap_eV": 1.18, "gap_is_direct": false, "least_direct_gap_eV": 1.2, "density_g_per_cm3": 8.18, "volume_Å3_per_atom": 14.21, "magnetic_order": "antiferromagnetic", "kind_of_order_is_decided_in_this_method": false, "net_moment_μB_per_formula_unit": 0.0, "band_gap_with_spin_orbit_eV": 1.07, "dimensions_of_bonding": 3, "is_polar": false, "nearest_neighbours_Å": {"W–O": 1.79, "Ce–O": 2.4, "Tl–O": 2.87}, "neighbours": {"Tl": "10 O at 2.87 to 3.21 Å [2 more O at 3.57 Å]", "Ce": "8 O (6 at 2.40 to 2.45 and 2 at 2.78 Å)", "W": "6 O at 1.79 to 2.30 Å [WO₆ octahedron, uneven bonds, angles 72 to 104°]", "O1": "2 W at 1.95 and 2.12 Å (108° apart), 1 Ce at 2.41 Å and 1 Tl at 3.03 Å", "O2": "1 W at 1.79 Å, 1 Ce at 2.40 Å and 1 Tl at 3.00 Å", "O3": "2 W at 1.79 and 2.30 Å (137° apart) and 2 Tl at 2.87 and 3.02 Å", "O4": "1 W at 1.83 Å, 2 Ce at 2.45 and 2.78 Å and 1 Tl at 3.21 Å"}, "shortest_distances_of_other_pairs_Å": {"W–W": 3.29, "Ce–W": 3.68, "Tl–Ce": 3.81, "Tl–W": 3.84}, "lowest_mixture_of_other_formulas": [{"formula": "Ce2W2O9", "space_group": "P-1", "share_of_atoms": 0.542, "formation_energy_eV_per_atom": -2.968, "structure_is_by_analogy": true}, {"formula": "Tl2W2O7", "space_group": "P2_1/c", "share_of_atoms": 0.458, "formation_energy_eV_per_atom": -1.925, "structure_is_by_analogy": true}], "energy_above_that_mixture_meV_per_atom": -33}, "notes_on_the_results": {"notes": ["The lowest orders that were compared lie within 1 meV per magnetic atom of each other, so in this method the crystal would order only below about 10 K, if at all, unless other pairs of spins couple more strongly.", "Through its 10 O, Tl shares faces with 2 Ce, edges with 2 Tl and 8 W, and corners with 2 Ce. Through its 8 O, Ce shares faces with 2 Tl, edges with 2 Ce and 2 W, and corners with 2 Tl and 6 W. Through its 6 O, W shares edges with 4 Tl, 1 Ce and 1 W, and corners with 3 Ce and 2 W (W–O–W 137°).", "Learned potentials relaxed some other structures of this formula and put them higher, and DFT didn't calculate them, so one may still be lower.", "The magnetic order is undecided, since the lowest states are too close to rank with confidence.", "The gap depends on the order: in r²SCAN+U and on the same k-points, another state, with a net moment of 1.0 μB per formula unit, has a gap that is 0.05 eV narrower.", "Occupations of the f and d shells' natural orbitals, out of 1 for each spin, with U = 1 eV on Ce and 3 eV on W: Ce, majority 0.99, 0.02 × 4, 0.01 × 2 and minority 0.02 × 3, 0.01 × 4; W, 0.39, 0.38, 0.35, 0.34 × 2 in both spins.", "The band gap is indirect, from the zone-boundary point k = (1, 0, −0.5) to a point near k = (0.03, 1, −0.23). The least direct gap lies at a point near k = (0.92, 0, −0.73). Here k is in the reciprocal axes of the conventional cell."]}, "run_times": {"relaxation_and_ground_state": ["The learned potential PET-MAD, first guess at the structure, which DFT may not use (24 atoms): 10 s on 4 vCPUs (Intel Xeon).", "r²SCAN+U single point, 7 runs (24 atoms): from 33 s (3×3×3 k-mesh, light settings) to 2.5 min (3×3×3 k-mesh, spin-polarised) on 4 vCPUs (Intel Xeon), summing to 7.9 min.", "r²SCAN+U single point, 12 runs (spin-polarised): from 11 s (24 atoms, 32 k-points, light settings) to 3.9 min (24 atoms, 5×5×5 k-mesh) on 16 vCPUs (Intel Xeon), summing to 18 min.", "r²SCAN+U search for the lowest filling of the orbitals, 2 runs (24 atoms, 2×2×2 k-mesh, spin-polarised, light settings): 59 s to 3.8 min each on 4 vCPUs (Intel Xeon).", "r²SCAN+U relaxation (24 atoms, 60 k-points, spin-polarised, 12 steps): 7.3 min on 16 vCPUs (Intel Xeon).", "r²SCAN+U single point with band energies, 3 runs (24 atoms, spin-polarised): from 58 s (3×3×3 k-mesh, bands at 14 k-points) to 3.1 min (5×5×5 k-mesh, bands at 28 k-points) on 16 vCPUs (Intel Xeon), summing to 6.4 min.", "r²SCAN+U+SOC single point with band energies, 2 runs (24 atoms, 3×3×3 k-mesh): 7.5 min (bands at 14 k-points) and 46 min (with a search for the band edges over many further k-points) on 16 vCPUs (Intel Xeon).", "Together these used 23 vCPU-hours."]}}